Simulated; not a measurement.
{"formula": "BaMgZn2Br8", "space_group": "P-3", "property": "spin–orbit splittings at the band edges", "method": {"name": "r²SCAN with spin–orbit coupling", "program": "dft", "known_error": "In our tests on 11 semiconductors with no atom heavier than tellurium, r²SCAN's split-off energies were typically 5% under the measured ones (in Carrier and Wei, arXiv:cond-mat/0403409), while its gaps are usually too narrow, and its spin splittings have had only one test against measurement (Sakano et al., arXiv:1205.3005)."}, "notes": ["The bands, and so the gap, were made self-consistent with spin–orbit coupling, with no atom moved.", "The crystal has an inversion, which with time reversal keeps every level twofold, so no band's spins are split.", "The remaining notes are on the crystal's structure and ground state.", "The gap of a halide in r²SCAN+rVV10 is typically 25 to 35% too narrow, by our tests."], "structure": {"cell": {"a": 6.546, "c": 9.207}, "sites": [["Ba", "1a", 0, 0, 0], ["Mg", "1b", 0, 0, 0.5], ["Zn", "2d", "1/3", "2/3", 0.2622], ["Br", "2d", "1/3", "2/3", 0.0017], ["Br", "6g", 0.0197, 0.3278, 0.6762]], "relaxed_in": "r²SCAN+rVV10", "starting_structure": "a calculated one from the Alexandria database"}, "values": {"r²SCAN_gap_without_the_coupling_eV": 4.3, "r²SCAN_gap_with_the_coupling_eV": 4.15, "valence_top_at": "Γ", "conduction_bottom_at": "Γ", "valence_spin_splitting_meV": 0, "valence_spin_splitting_coefficient_α_eV_Å": 0, "conduction_spin_splitting_meV": 0, "conduction_spin_splitting_coefficient_α_eV_Å": 0}, "ground_state": {"method": "r²SCAN+rVV10", "program": "dft", "energy_above_hull_meV_per_atom": 44, "magnetic_order": "none"}, "notes_on_the_results": {"notes": ["Without the coupling, neither edge is a threefold level that lies clear of the other bands, so no split-off energy is given."]}, "run_times": {"this_property": ["r²SCAN single point, 2 runs (12 atoms): 6 s (24 k-points) and 10 s (150 k-points) on 4 vCPUs (Intel Xeon).", "r²SCAN single point with band energies, 3 runs (12 atoms, 24 k-points): from 7 s (bands at 10 k-points) to 15 s (bands at 39 k-points) on 4 vCPUs (Intel Xeon), summing to 30 s.", "r²SCAN+SOC single point with band energies (12 atoms, 24 k-points, with a search for the band edges over many further k-points): 13 s on 16 vCPUs (Intel Xeon).", "Together these used 6.5 vCPU-minutes."]}}